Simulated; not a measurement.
{"property": "core-level binding energies and their shifts (XPS)", "surface": "hydroxylated monoclinic HfO₂(-111), with 2.3 terminal OH and 2.3 bridging OH per nm²", "species": "TiCl4 (titanium tetrachloride), adsorbed whole. Its Ti is bonded to 1 O of the surface; 2 of its Cl are each bonded to 1 Hf of the surface. It accepts 1 hydrogen bond. Within the slab 1 O–H bond opened and 1 O–H bond formed.", "structure_from": "r²SCAN+rVV10 in our DFT code relaxed it, after a search with a learned potential. It's the lowest structure found in which the adsorbate stays whole, and its reactions, which may lead lower, weren't searched for. In that functional it lies at -2.45 eV from the clean slab and the free adsorbate.", "series": ["Core levels after adsorption of compounds of Ti on hydroxylated monoclinic HfO₂(-111), with 2.3 terminal OH and 2.3 bridging OH per nm², changing the ligands", "Core levels after adsorption of the compounds MCl4 on hydroxylated monoclinic HfO₂(-111), with 2.3 terminal OH and 2.3 bridging OH per nm², changing the central atom M", "Core levels after adsorption of TiCl4 on hydroxylated crystalline oxides, changing the oxide", "Core levels after adsorption of TiCl4 on hydroxylated HfO₂, changing its form and face", "Core levels after adsorption of TiCl4 on the metals, nitrides and oxides that meet in selective deposition, changing the surface", "Core levels after adsorption of TiCl4 on monoclinic HfO₂(-111), changing how the surface is ended"], "slab": "The slab was cut from the bulk crystal, with 3 trilayers, of which the lowest is held. Water was split on it, at places that were sought with the learned potential PET-MAD and ranked in r²SCAN+rVV10. Its back has the same ending, which is held too. Here its cell has 12 H, 78 O, 36 Hf, Ti and 4 Cl in all, on 1.31 nm², which makes 0.76 of the added species per nm². A terminal OH can lean over to bridge two Hf at almost no change of energy, so an adsorbate can move it. On the like face of ZrO₂ every OH is bridging.", "definition": "A binding energy is the energy that takes one electron out of that atom's core shell, with the other electrons relaxed and the nuclei held, as in the main line of an X-ray photoelectron spectrum (XPS). It counts from the clean face's vacuum level, with the substrate's own lines held where they are on the clean face, as spectra are aligned in practice. A measured spectrum counts from the sample's Fermi level, and so lies several eV lower, so it's the distances between the lines here, the substrate's included, that compare with one. A shift is this line less the other, so that a positive one is a higher binding energy. Its initial-state part is the change in the depth of the shell's Kohn–Sham level without a hole, and its final-state part is the rest, which is negative where the hole is better screened. Satellites, multiplets and vibrations are left out.", "method": "Plane-wave PAW DFT in VASP 6.6.1, in r²SCAN, HSE06 and PBEsol, all on that one structure, with a cutoff of 450 eV, real-space projectors, Gaussian smearing of 0.05 eV, the Γ point, and the Coulomb kernel cut off across the vacuum. The PAW files are H, O, Hf_sv_GW, Ti_sv and Cl_GW. Each energy is the difference of two self-consistent total energies, with and without the hole (ΔSCF). The hole is spherical and has no spin, and the rest of the core is frozen. The runs have no spin. The electron leaves the slab. Our own classical correction turns the thin slab, with a hole in every cell, into a thick solid with one hole. It treats the hole as a charge in a layered dielectric (after Komsa and Pasquarello, Phys. Rev. Lett. 110, 095505, 2013), whose permittivity is the slab's own answer to a field in r²SCAN. With a hole the bands' fillings are held, with few or no empty bands, so VASP's warnings of too few bands and of their order are expected. The energy is minimised until a step gains under 3 meV, or for at most 16 steps (twice, if those still gain over 30), in PBEsol from the ground state's orbitals, and then in each other functional from the last one's. That aims at the state which grows out of the ground state, though where the hole pulls an empty level down, electrons can drift into it. Charges are Bader's, from critic2, and count the hole's own. They're only a rough guide to a shift, since a hole makes its atom's basin swell, and the border between two atoms of one element moves easily. So a species' gain of Bader electrons overstates what the hole draws from the slab, most of all where its atom is bonded to the surface. A bond here is a distance within about 0.4 Å of the sum of two covalent radii.", "scale": "The calculation gives only differences, so each functional is made to match one measured line of each element, which no shift depends on: Ti 2p3/2 at 453.8 eV from the Fermi level in titanium (as given by the X-Ray Data Booklet), with HSE06 made to match r²SCAN on TiCl4 gas instead; Cl 2p3/2 at 207.39 eV in HCl gas (as given by Beach, 1985); Hf 4f7/2 at 14.2 eV from the Fermi level in hafnium (as given by the X-Ray Data Booklet), with HSE06 made to match r²SCAN on HfCl4 gas instead; O 1s at 539.9 eV in H2O gas (as given by Ozaki et al., 2016). ", "known_errors": "Our lab check was on OH, water and small molecules on oxides, half of them on TiO₂. r²SCAN missed 14 measured shifts between two lines of one element in one sample by 0.30 eV on average, or 11% of their mean size (HSE06 by 0.31 eV and PBEsol by 0.29 eV), and by 1.1 at most, and had the right sign in 14 of the 14 of 0.2 eV or more. It missed 4 distances between lines of unlike elements by 0.34 eV on average, or 0.16% (HSE06 by 0.26 eV and PBEsol by 0.53 eV), and by 0.5 at most. That met our own marks. It had no case like this one, with such a species on this sort of substrate, so these values' errors may be larger. A transition metal's own line in a compound is less sure: r²SCAN missed 6 measured shifts of Ti, Cr, Fe and Co between gases by 0.45 eV on average, or 18% (HSE06 by 0.30 eV). The scale of Ti and Hf is set in a metallic crystal, and carries over to other materials less well. On such scales r²SCAN's binding energies of gases were off from measurements by -0.1 to +0.1 eV for Sn, -1.2 to -0.3 eV for Ti, -1.1 to -0.3 eV for Cr, +0.3 to +0.4 eV for Fe and +0.2 to +0.9 eV for Co (at most 0.3%), and no other element was tested. A distance between such a line and another element's has that error too, and shifts between like compounds should be surer. On the molecules by which we chose the PAW files, r²SCAN's shifts differed on average from those of all-electron PySCF, whose whole core relaxes, by 0.09 eV for Ti (3%; 3 molecules; 0.10 eV in the final-state part alone), 0.09 eV for Cl (3%; 7 molecules; 0.03 eV in the final-state part alone), 0.04 eV for Hf (2%; 3 molecules; 0.25 eV in the final-state part alone) and 0.03 eV for O (2%; 8 molecules; 0.05 eV in the final-state part alone). In tests on a few insulators and semiconductors, a line moved by 0.03 eV on average and 0.16 at most with the holes twice as far apart, at the same coverage (21 holes, in PBEsol); by 0.03 eV on average and 0.10 at most with a thicker slab (9 holes, in PBEsol); by 0.01 eV on average and 0.08 at most with a finer k-mesh (15 holes, in PBEsol); by 0.03 eV on average and 0.13 at most with a cutoff of 600 eV and exact projectors (9 holes, in r²SCAN). Between our thin slabs of one compound, the distance of the substrate's own lines from each other varies by up to about 0.4 eV (0.7 in SrTiO₃). No shift of a surface species from a free molecule was checked against measurements, and such a one also has the error of the face's vacuum level. The lines are for this coverage, and include the field of the species in the other cells. In three PBEsol tests outside metals, a quarter of the coverage moved a line by 0.14 to 0.37 eV, or 14 to 27% of the species' change to the vacuum level. A line also depends on its structure: bonds 0.02 Å shorter moved one molecule's Hf 4f by 0.22 eV.", "substrate": {"about": "Its own lines are of a hole on one atom near the clean slab's middle, which is only 5 Å under its outermost atoms, moved by their initial-state shifts to the mean of that element's atoms there.", "binding_energy_eV": {"Hf 4f7/2": {"r²SCAN": 21.33, "HSE06": 21.31, "PBEsol": 20.97}, "O 1s": {"r²SCAN": 535.2, "HSE06": 535.2, "PBEsol": 535.35}}, "standard_deviation_of_those_atoms'_levels_in_r²SCAN_eV": {"Hf": 0.05, "O": 0.21}, "electronic_permittivity_in_the_slab's_middle_in_r²SCAN": 4.5, "change_of_the_vacuum_level_from_the_clean_face's_in_r²SCAN_eV": 0.46}, "lines": [{"line": "Ti 2p3/2", "atom": "Ti1", "which_is": "Ti in TiCl4, bonded to 4 Cl, and to O of the surface", "atoms_like_it_with_itself": 1, "bond_lengths_ang": {"Cl": [2.26, 2.26, 2.34, 2.51], "surface O": [1.75]}, "height_over_the_clean_face's_outermost_heavy_atom_ang": 1.0, "doubt": "Its energy was slow to settle, probably as electrons drifted into a level that the hole pulls down. So every functional's value may include some or all of that transfer, and a measured line may be split, or lie higher. ", "binding_energy_eV": {"r²SCAN": 463.06, "HSE06": 463.24, "PBEsol": 462.61}, "shifts": [{"from": "free TiCl4's Ti bonded to 4 Cl", "eV": {"r²SCAN": -1.9, "HSE06": -1.72, "PBEsol": -1.94}, "initial-state_part_in_r²SCAN_eV": -0.42, "final-state_part_in_r²SCAN_eV": -1.48}], "in_r²SCAN": {"bader_charge_without_and_with_the_hole_e": [2.1, 1.83], "species'_gain_of_bader_electrons_with_the_hole": 0.53, "correction_for_the_hole's_images_already_included_eV": 2.59}}, {"line": "Cl 2p3/2", "atom": "Cl2", "which_is": "Cl in TiCl4, bonded to Ti, and to Hf of the surface", "atoms_like_it_with_itself": 2, "bond_lengths_ang": {"Ti": [2.51], "surface Hf": [2.6]}, "height_over_the_clean_face's_outermost_heavy_atom_ang": 0.9, "binding_energy_eV": {"r²SCAN": 203.88, "HSE06": 203.93, "PBEsol": 203.88}, "shifts": [{"from": "free TiCl4's Cl bonded to Ti", "eV": {"r²SCAN": -2.15, "HSE06": -2.14, "PBEsol": -2.15}, "initial-state_part_in_r²SCAN_eV": -1.02, "final-state_part_in_r²SCAN_eV": -1.13}], "in_r²SCAN": {"bader_charge_without_and_with_the_hole_e": [-0.66, 0.02], "species'_gain_of_bader_electrons_with_the_hole": 0.2, "range_of_the_like_atoms'_initial-state_shifts_from_this_one_eV": [0.0, 0.07], "correction_for_the_hole's_images_already_included_eV": 2.63}}, {"line": "Cl 2p3/2", "atom": "Cl3", "which_is": "Cl in TiCl4, bonded to Ti", "atoms_like_it_with_itself": 2, "bond_lengths_ang": {"Ti": [2.26]}, "height_over_the_clean_face's_outermost_heavy_atom_ang": 1.2, "binding_energy_eV": {"r²SCAN": 203.7, "HSE06": 203.74, "PBEsol": 203.69}, "shifts": [{"from": "free TiCl4's Cl bonded to Ti", "eV": {"r²SCAN": -2.33, "HSE06": -2.33, "PBEsol": -2.34}, "initial-state_part_in_r²SCAN_eV": -1.09, "final-state_part_in_r²SCAN_eV": -1.24}], "in_r²SCAN": {"bader_charge_without_and_with_the_hole_e": [-0.58, 0.06], "species'_gain_of_bader_electrons_with_the_hole": 0.19, "range_of_the_like_atoms'_initial-state_shifts_from_this_one_eV": [0.0, 0.12], "correction_for_the_hole's_images_already_included_eV": 2.68}}, {"line": "Hf 4f7/2", "atom": "Hf4", "which_is": "surface Hf bonded to 6 O, and to Cl of the species", "atoms_like_it_with_itself": 2, "bond_lengths_ang": {"O": [2.01, 2.09, 2.11, 2.13, 2.15, 2.27], "species Cl": [2.91]}, "height_over_the_clean_face's_outermost_heavy_atom_ang": -1.9, "binding_energy_eV": {"r²SCAN": 21.34, "HSE06": 21.33, "PBEsol": 20.97}, "shifts": [{"from": "the substrate's own line", "eV": {"r²SCAN": 0.01, "HSE06": 0.03, "PBEsol": 0.0}, "initial-state_part_in_r²SCAN_eV": -0.01, "final-state_part_in_r²SCAN_eV": 0.02}], "in_r²SCAN": {"bader_charge_without_and_with_the_hole_e": [2.63, 2.77], "range_of_the_like_atoms'_initial-state_shifts_from_this_one_eV": [0.0, 0.24], "correction_for_the_hole's_images_already_included_eV": 2.34}}, {"line": "O 1s", "atom": "O5", "which_is": "surface O bonded to 2 Hf, and to Ti of the species", "atoms_like_it_with_itself": 1, "bond_lengths_ang": {"Hf": [2.17, 2.31], "species Ti": [1.75]}, "height_over_the_clean_face's_outermost_heavy_atom_ang": -0.6, "binding_energy_eV": {"r²SCAN": 536.09, "HSE06": 536.11, "PBEsol": 536.15}, "shifts": [{"from": "the substrate's own line", "eV": {"r²SCAN": 0.89, "HSE06": 0.92, "PBEsol": 0.81}, "initial-state_part_in_r²SCAN_eV": 1.0, "final-state_part_in_r²SCAN_eV": -0.11}], "in_r²SCAN": {"bader_charge_without_and_with_the_hole_e": [-1.15, -0.74], "correction_for_the_hole's_images_already_included_eV": 2.56}}, {"line": "O 1s", "atom": "O6", "which_is": "surface O bonded to 2 H and Hf", "atoms_like_it_with_itself": 1, "bond_lengths_ang": {"H": [0.97, 0.97], "Hf": [2.27]}, "hydrogen_bonds": ["donated to Cl, 2.49 Å from the H"], "height_over_the_clean_face's_outermost_heavy_atom_ang": 0.2, "binding_energy_eV": {"r²SCAN": 539.4, "HSE06": 539.42, "PBEsol": 539.23}, "shifts": [{"from": "the substrate's own line", "eV": {"r²SCAN": 4.2, "HSE06": 4.23, "PBEsol": 3.89}, "initial-state_part_in_r²SCAN_eV": 2.19, "final-state_part_in_r²SCAN_eV": 2.01}], "in_r²SCAN": {"bader_charge_without_and_with_the_hole_e": [-1.31, -0.85], "correction_for_the_hole's_images_already_included_eV": 2.56}}], "agreement_of_the_functionals": {"shifts_whose_sign_they_agree_on": 5, "shifts_whose_sign_they_disagree_on": 0, "other_shifts_within_0.1_eV_of_zero_in_one_or_more": 1, "their_mean_span": "0.12 eV, or 6% of the shifts' mean size"}, "clean_face's_top_atoms'_binding_energies_in_r²SCAN_eV": ["O bonded to H and Hf, 0.0 Å deep: 535.96", "Hf bonded to 7 O, 1.9 Å deep: 21.28", "Hf bonded to 7 O, 2.2 Å deep: 21.59", "O bonded to H and 2 Hf, 0.6 Å deep: 536.22", "O bonded to 3 Hf, 1.3 Å deep: 534.75", "O bonded to 3 Hf, 1.2 Å deep: 535.15", "Hf bonded to 6 O, 1.9 Å deep: 21.52", "O bonded to 4 Hf, 2.8 Å deep: 535.51", "O bonded to 3 Hf, 2.0 Å deep: 534.75", "O bonded to 3 Hf, 1.7 Å deep: 535.11", "O bonded to 3 Hf, 3.2 Å deep: 535.19"], "structure": {"about": "In Å, with z along the outward normal. The atoms with lines are numbered, and the rest of the species and the slab's nearest atoms follow.", "cell_ang": [[11.87, 0.0, 0.0], [-4.945, 11.033, 0.0], [0.0, 0.0, 24.0]], "atoms": ["Ti1 0.00 0.00 0.00", "Cl2 -1.99 1.53 -0.05", "Cl3 1.75 -1.42 0.23", "Hf4 -1.92 -2.27 -2.85", "O5 0.34 0.71 -1.56", "O6 1.76 3.53 -0.76", "Cl -1.51 -1.79 0.00", "Cl 0.78 1.41 1.58", "H 1.07 3.07 -0.26", "H 2.61 3.27 -0.40", "O -1.87 -2.49 -4.85", "O -2.32 -0.24 -2.53", "O 0.11 -1.71 -2.81", "O -3.16 -3.85 -2.14", "O -0.81 -4.10 -2.98", "Hf 1.37 -0.14 -3.27", "O -4.01 -1.84 -3.62", "Hf 1.86 3.83 -3.00", "Hf -1.46 1.71 -2.59", "O 3.85 3.45 -2.26", "O -0.35 0.85 -4.10", "O -0.10 3.27 -2.71", "H -3.87 -0.50 -0.43", "H 1.58 -4.18 -0.38", "O 3.15 -0.11 -2.20", "O -2.50 3.62 -2.20", "O -6.15 -5.38 -2.73", "O 2.29 1.87 -3.63", "O 0.88 -4.25 -1.02", "Hf 1.18 -3.55 -2.90", "Hf -3.63 -1.68 -5.71", "Hf -4.93 -3.78 -3.20"]}, "run_times": ["the ground state of a slab in VASP, in PBEsol and then r²SCAN and then HSE06, with its answer to a field (131 atoms): 3,503 s on 16 vCPUs (Intel Xeon).", "a core hole of a slab in VASP, in PBEsol and then r²SCAN and then HSE06, 6 runs (131 atoms): 2,261 to 3,368 s each on 16 vCPUs (AMD EPYC)."]}